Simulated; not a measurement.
{"formula": "SrZn(SeO4)2", "space_group": "R-3", "property": "refractive index and optical absorption", "method": {"name": "r²SCAN by independent particles, moved to HSE06's gap, without excitons, local fields, phonons or spin–orbit coupling", "program": "dft", "known_error": "In our tests on 54 crystals with direct gaps over 1.2 eV, it missed the refractive index measured below the gap by 3% on average, while Abbe numbers were about a quarter too high, and absorption near the edge was often only half the measured."}, "notes": ["Coordinates of k are in the reciprocal axes of the conventional cell.", "The remaining notes are on the crystal's structure and ground state.", "The gap in r²SCAN is typically 20 to 30% too narrow, by our tests."], "structure": {"cell": {"a": 4.951, "c": 21.732}, "sites": [["Sr", "3a", 0, 0, 0], ["Zn", "3b", 0, 0, 0.5], ["Se", "6c", 0, 0, 0.2451], ["O", "6c", 0, 0, 0.321], ["O", "18f", 0.0002, 0.3202, 0.2242]], "relaxed_in": "r²SCAN", "starting_structure": "a calculated one from the Alexandria database"}, "values": {"refractive_index_at_long_wavelengths": 1.8, "electronic_permittivity": 3.23, "refractive_index_at_589_nm": 1.82, "refractive_index_at_589_nm_by_polarisation": {"across c": 1.84, "along c": 1.79}, "birefringence_at_long_wavelengths": 0.048, "birefringence_at_589_nm": 0.051, "abbe_number": 50, "onset_of_direct_absorption_at_1_per_μm_eV": 5.85, "onset_above_band_gap_eV": 0.54, "onset_of_direct_absorption_at_10_per_μm_eV": 6.33, "direct_absorption_at_589_nm_per_μm": 0, "efficiency_of_an_ideal_solar_cell_0.5_μm_thick_by_direct_absorption_percent": 0.0}, "ground_state": {"method": "r²SCAN", "program": "dft", "energy_above_hull_meV_per_atom": 51, "magnetic_order": "none"}, "notes_on_the_results": {"notes": ["Every transition is moved up by 1.31 eV, which makes the least direct gap 5.53 eV, as in HSE06. The band gap in HSE06 is 5.31 eV, and without phonons nothing is absorbed between the two.", "The transition across r²SCAN's least direct gap, at a point near k = (0.02, 0, 0.17), is weak: its Kane energy 2|p|²/m is 0.10 eV, as a mean over polarisations (0.15 across c and 0.00 along c). That is summed over the 2 transitions within about 0.03 eV of the lowest. The first transition at that point whose mean Kane energy is 1 eV or more lies 0.38 eV higher.", "Direct absorption that is under 1 per μm, but can still matter in a thick piece, begins at the least direct gap of 5.53 eV.", "Some polarisation reaches 1 per μm at 5.79 eV, and at 5.87 eV all of them do, a spread of 0.08 eV. By axis, it is first reached at 5.79 eV across c and 5.87 eV along c.", "Up to 13 eV, the mean ε₂, smoothed by 0.1 eV, has peaks of 2.7 at 7.3 eV, 4.2 at 10.0 eV and 4.0 at 12.6 eV.", "The onsets share the error of HSE06's gap. In our tests on crystals other than halides to which it gave 4 to 6 eV, HSE06 missed 14 measured band gaps by 0.4 eV on average, nearly always too narrow, and 28 edges of absorption by as much, either way."]}, "run_times": {"this_property": ["HSE06 single point with band energies (12 atoms, 32 k-points, bands at 3 k-points): 12 s on 16 vCPUs (AMD EPYC).", "r²SCAN single point with independent-particle optics, 2 runs (12 atoms, 108 k-points): 10 s (1 k-point for the optics, 26 empty bands) and 3.6 min (40 empty bands, k·p interpolation between the k-points) on 4 vCPUs (AMD EPYC).", "Together these used 18 vCPU-minutes."]}}